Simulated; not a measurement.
{"formula": "YCo6Ga6", "space_group": "Immm", "property": "Bader charges", "method": {"name": "r²SCAN, with Bader's analysis of the density", "program": "our DFT code", "known_error": "In our tests on over 100 crystals, our DFT code's and VASP's mean charges of an element differed by 0.01 e in the median, and by about 0.3 e at most, in perchlorates, where our DFT code's match a calculation with all the electrons."}, "notes": ["Sites are numbered by element in the order of the structure's list, and are given only where an element's atoms differ by 0.05 e or more.", "A Bader charge is not an oxidation state: in a salt it's usually smaller, and in an alloy it also counts how the atoms share the space.", "Our own script averages the atoms' charges, and gives any maximum of the density on a bond between two like atoms of a non-metal or metalloid to those atoms.", "Electrons between the atoms, as in an electride, count as an atom's unless the density has a maximum there.", "The remaining notes are on the crystal's structure and ground state.", "r²SCAN can give a metal moments that are too large, or that the real one lacks, and can choose the wrong order."], "caution": "The crystal's structure or ground state is in some doubt; see the notes after the results.", "values": {"mean_charges_e": {"Y": 1.65, "Co": -0.22, "Ga": -0.06}, "charges_of_unlike_sites_e": {"Ga1": -0.06, "Ga2": 0.02, "Ga3": -0.13}, "mean_basin_volumes_Å3": {"Y": 14.2, "Co": 12.7, "Ga": 14.7}}, "structure": {"cell": {"a": 4.959, "b": 8.444, "c": 8.539}, "sites": [["Y", "2a", 0, 0, 0], ["Co", "4h", 0, 0.261, 0.5], ["Co", "8k", 0.25, 0.25, 0.25], ["Ga", "4g", 0, 0.3442, 0], ["Ga", "4i", 0, 0, 0.3476], ["Ga", "4j", 0.5, 0, 0.1938]], "relaxed_in": "r²SCAN", "starting_structure": "a calculated one from the Materials Project"}, "ground_state": {"method": "r²SCAN", "program": "our DFT code", "energy_above_hull_meV_per_atom": 0, "magnetic_order": "antiferromagnetic", "kind_of_order_is_decided_in_this_method": false}, "notes_on_the_results": {"notes": ["The remaining notes are on the crystal's structure and ground state.", "The magnetic order is undecided, since the lowest states are too close to rank with confidence."]}, "run_times": {"this_property": ["Our DFT code, r²SCAN single point with Bader charges (26 atoms, 250 k-points, spin-polarised): 99 s on 16 vCPUs (AMD EPYC)."]}}